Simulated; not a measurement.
{"material": "A free film of rock salt (Fm-3m) GaN with (100) faces, 6 layers of cations thick, at its crystal's own lattice, bare", "series": ["A free film of rock salt (Fm-3m) GaN with (100) faces, at its crystal's own lattice, bare. What changes is the thickness.", "A free film of a compound in the phase rock salt (Fm-3m) with (100) faces, 6 layers of cations thick, at its crystal's own lattice, bare. What changes is the compound."], "method": "Plane-wave PAW DFT in VASP 6.6.1, with static nuclei and a 600 eV cutoff, on a neutral periodic film of Ga6N6 with 14 Å of vacuum and a dipole correction. It was cut from the crystal's r²SCAN+rVV10 structure (indexed on a cell of 4.218, 4.218 and 4.218 Å at 90.0°, 90.0° and 90.0°), with a face of 2.982 × 2.982 Å at 90.0°. Energies are on a 4×5 k-mesh that is shifted off Γ. Levels are on a 6×6 one with Γ, which can miss a band's edge, and so are HSE06's energies, as differences from r²SCAN+rVV10's. One-shot HSE06 is HSE06's energy and levels on r²SCAN+rVV10's orbitals, without self-consistency. There is no vibrational energy, substrate or electrode. The learned potential PET-MAD, with an electrostatic term of ours, relaxed 114 arrangements of a face on 1 cut between the layers of cations, with the inside held, and then 10 whole films. With its steps, r²SCAN+rVV10 relaxed 1 structure. No larger cell was searched, and no other phase unless the film fell into it. Every atom was free, with no symmetry. The other functionals' values are single points on that structure and on its crystal's. By our own marks, a film keeps its phase if at most a twentieth of its middle layers' bonds break, as few are new, and as vectors they lie within 0.35 Å of the crystal's on average. A bond that moves by over 1.2 Å counts as broken.", "known_errors": ["r²SCAN+rVV10's bare surface energies, as means over Wulff shapes, against 17 measured on oxides, nearly all by calorimetry on powders: 28% off on average (our mark is 25%), and 7 are too large in size; the changes between them are 79% off (mark 50%), and 37 of 49 go the right way. This missed our marks. The measurements disagree too: monoclinic ZrO2 has 3.45 J/m² by its heat of solution (Radha et al., 2009), and 1.93 by that of adsorbing water (Drazin and Castro, 2015).", "r²SCAN+rVV10's shifts of the outer atoms, against 18 from diffraction on TiO2, Al2O3, MgO and ZnO: 64% off on average (our mark is 40%), and 12 are too large in size; 16 of 18 have the right sign. This missed our marks.", "The crystals' ionisation energies in HSE06, one-shot or self-consistent, against 9 from photoemission on oxides and GaN: 7% off on average (our mark is 10%), and 3 are too large in size; the changes between them are 71% off (mark 50%), and 24 of 27 go the right way. This missed our marks.", "A search with twice the effort, from another seed, found a lower form, by over 0.02 J/m², in 0 of 40 bare films that keep their phase. The largest gain was 0.00 J/m², or 0% of their mean surface energy.", "The records give the forms so found, but a film with no such start may have missed as much.", "In PBEsol, Quantum ESPRESSO's energies for each area differ from VASP's by 1.1% on average, in 82 of our bare films.", "On average over the 22 of our bare GaN films that had both, one-shot HSE06 differs from self-consistent HSE06 by 0.2% in the energy for each area, +0.15 eV (+2.4%) in the ionisation energy and -0.00 eV (-0.1%) in the gap."], "thickness_at_the_crystal's_density_nm": 1.27, "r²SCAN+rVV10_phase": "Of the 24 bonds that its middle has as cut, it has broken 0, and it has made 0 new. As vectors they lie 0.01 Å from the crystal's. The coordination there is 6.0. So it keeps its phase.", "energies": {"about": "The film's energy over that of its crystal, for the area of its two faces, so it's their mean.", "surface_energy_J_per_m2": {"r²SCAN+rVV10": 1.401, "r²SCAN": 1.093, "PBEsol": 1.047, "LDA": 1.252, "one-shot HSE06": 1.025, "HSE06": 1.023, "spread_as_percent_of_the_main_value": 27}, "the_compound's_usual_phase": "wurtzite (P6₃mc)", "the_film's_energy_over_that_phase's_crystal_meV_per_cation": {"r²SCAN+rVV10": 1127.0, "r²SCAN": 1131.6, "PBEsol": 1066.9, "LDA": 1104.1, "one-shot HSE06": 1161.3, "HSE06": 1157.1}, "its_own_crystal's_part_of_that_meV_per_cation": {"r²SCAN+rVV10": 867.8, "r²SCAN": 929.5, "PBEsol": 873.2, "LDA": 872.5, "one-shot HSE06": 971.7, "HSE06": 967.8}}, "r²SCAN+rVV10_stress": {"about": "The film's stress beyond its crystal's, as the mean of its two faces. It's positive where a face would shrink, and x is along the cell's first axis.", "surface_stress_N_per_m": {"xx": 4.17, "yy": 4.12, "xy": -0.01}}, "levels_eV": {"the_top's_vacuum_over_the_bottom's": {"r²SCAN+rVV10": 0.0, "r²SCAN": 0.0, "PBEsol": 0.0, "LDA": 0.0, "HSE06": 0.0}, "about_the_edges": "Against the vacuum beside each face. The film's own edges are its last filled and first empty levels, wherever in the film they lie. The crystal's edges are those of the bulk, placed by the mean potential at the middle layers' cations, so they leave out surface states and confinement.", "the_film's_own_edges": {"r²SCAN+rVV10": {"top": {"ionisation_energy": 4.82, "electron_affinity": 4.2}, "bottom": {"ionisation_energy": 4.82, "electron_affinity": 4.2}, "gap": 0.62}, "one-shot HSE06": {"top": {"ionisation_energy": 5.28, "electron_affinity": 3.97}, "bottom": {"ionisation_energy": 5.28, "electron_affinity": 3.97}, "gap": 1.32}, "HSE06": {"top": {"ionisation_energy": 5.12, "electron_affinity": 3.77}, "bottom": {"ionisation_energy": 5.12, "electron_affinity": 3.77}, "gap": 1.34}}, "the_crystal's_edges": {"r²SCAN+rVV10": {"top": {"ionisation_energy": 4.88, "electron_affinity": 3.77}, "bottom": {"ionisation_energy": 4.88, "electron_affinity": 3.77}, "gap": 1.11}, "one-shot HSE06": {"top": {"ionisation_energy": 5.35, "electron_affinity": 3.55}, "bottom": {"ionisation_energy": 5.35, "electron_affinity": 3.55}, "gap": 1.8}, "HSE06": {"top": {"ionisation_energy": 5.17, "electron_affinity": 3.3}, "bottom": {"ionisation_energy": 5.17, "electron_affinity": 3.29}, "gap": 1.88}}}, "r²SCAN+rVV10_structure": {"about": "Coordinations are Hoppe's effective ones, with their weighted bond lengths. An anion's charge is Bader's, with its hydrogens'. A face's anions are those down to 1.2 Å under its outer layer of cations.", "space_group_within_0.05_A": "P4/nmm", "its_cut_leaves_two_like_faces": true, "the_crystal": {"coordination": 6.0, "bond_A": 2.109, "bader_charge_e": 1.73, "anions": ["1 N on 6 cations at 2.11 Å, -1.73 e"]}, "layers_of_cations_from_the_top": {"coordination": [5.0, 6.0, 6.0, 6.0, 6.0, 5.0], "bond_A": [2.1, 2.109, 2.107, 2.107, 2.109, 2.1], "bader_charge_e": [1.67, 1.71, 1.74, 1.74, 1.71, 1.67]}, "spacings_between_them_A": [2.053, 2.117, 2.101, 2.117, 2.053], "their_changes_from_the_crystal's_percent": [-2.6, 0.4, -0.4, 0.4, -2.6], "each_face's_anions_and_any_foreign_ones_inside": {"top": ["1 N on 5 cations at 2.11 Å, -1.65 e"], "bottom": ["1 N on 5 cations at 2.11 Å, -1.65 e"]}, "cell_A": [[2.982, 0.0, 0.0], [0.0, 2.982, 0.0], [0.0, 0.0, 24.6]], "fractional_positions": {"N": "0.5073 0.5040 0.7144; 0.0072 0.0040 0.6282; 0.5072 0.5039 0.5428; 0.0071 0.0039 0.4571; 0.5071 0.5039 0.3718; 0.0071 0.0039 0.2856", "Ga": "0.0077 0.0042 0.7122; 0.5074 0.5042 0.6287; 0.0071 0.0041 0.5427; 0.5070 0.5040 0.4573; 0.0069 0.0039 0.3712; 0.5070 0.5038 0.2878"}}, "run_times": ["a crystal's r²SCAN+rVV10 relaxation in VASP, with steps from PET-MAD, 2 runs (2 to 4 atoms): 236 to 391 s each on 8 vCPUs (AMD EPYC).", "a search of the faces with the learned potential PET-MAD, 2 runs (12 atoms): 37 to 76 s each on 16 vCPUs (AMD EPYC).", "a film's r²SCAN+rVV10 relaxation in VASP, with steps from PET-MAD (12 atoms): 335 s on 8 vCPUs (AMD EPYC).", "a film's single points in VASP, in r²SCAN+rVV10, r²SCAN, PBEsol and the LDA, with Bader's charges by critic2 (12 atoms): 449 s on 8 vCPUs (AMD EPYC).", "a film's one-shot HSE06 single point in VASP, after one in r²SCAN+rVV10 (12 atoms): 484 s on 8 vCPUs (AMD EPYC).", "a film's HSE06 single point in VASP, after one in r²SCAN+rVV10 (12 atoms): 1,473 s on 32 vCPUs (AMD EPYC).", "a crystal's single points in VASP, in r²SCAN+rVV10, r²SCAN, PBEsol and the LDA, with Bader's charges by critic2, 3 runs (2 to 4 atoms): 108 to 286 s each on 8 vCPUs (AMD EPYC).", "a crystal's one-shot HSE06 single point in VASP, after one in r²SCAN+rVV10, 3 runs (2 to 4 atoms): 308 to 348 s each on 8 vCPUs (AMD EPYC).", "a crystal's HSE06 single point in VASP, after one in r²SCAN+rVV10 (2 atoms): 1,406 s on 16 vCPUs (AMD EPYC).", "a crystal's HSE06 single point in VASP, after one in r²SCAN+rVV10, 2 runs (2 to 4 atoms): 1,223 to 1,666 s each on 32 vCPUs (AMD EPYC, Intel Xeon)."]}